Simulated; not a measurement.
{"formula": "K2PtI6", "space_group": "P4/mnc", "property": "lattice thermal conductivity", "of": {"temperature_K": 300}, "method": {"name": "the phonons' Boltzmann equation by relaxation times, with three-phonon and isotope scattering, and wave-like tunnelling between branches, on forces from r²SCAN+rVV10", "program": "The DFT code and phono3py 4.13, with our own scripts for the force constants", "known_error": "In our tests near 300 K, some in PBEsol, crystals that were too anharmonic for this method or had imaginary modes came out at 0.3 to 4 times the measured value."}, "notes": ["An element's sites are numbered in the order in which the structure lists them.", "Wavevectors q are in the reciprocal axes of the conventional cell.", "The values leave out spin–orbit coupling.", "The remaining notes are on the crystal's structure and ground state.", "With spin–orbit coupling a gap in r²SCAN+rVV10 is usually too narrow, so it needn't be nearer the real one than the gap without."], "caution": "Some of these results are doubtful; see the notes after them.", "structure": {"cell": {"a": 7.511, "c": 11.8}, "sites": [["K", "4d", 0, 0.5, 0.25], ["Pt", "2a", 0, 0, 0], ["I", "4e", 0, 0, 0.228], ["I", "8h", 0.196, 0.3007, 0]], "relaxed_in": "r²SCAN+rVV10", "starting_structure": "a measured one from the Crystallography Open Database"}, "values": {"conductivity_W_per_m_K": null}, "ground_state": {"method": "r²SCAN+rVV10", "program": "dft", "energy_above_hull_meV_per_atom": 0, "magnetic_order": "none"}, "notes_on_the_results": {"notes": ["The conductivity isn't settled, since the fitted force constants give imaginary phonons, among them one of 6i cm⁻¹ at q = (0, 0, 1/6) (in the Brillouin zone of P4/mnc), moving the atoms mostly perpendicular to c, with 74% of its kinetic energy on I (40% on I2 and 34% on I1) and 17% on K, which may be the fit's error or a real instability.", "With the imaginary modes simply left out, phono3py gives 0.20 W/(m K) at 300 K, as a mean over directions. That is by relaxation times and tunnelling, and without four-phonon scattering. It may be far off, and counts as no value. In our test in DFT, five real crystals with modes of up to 110i cm⁻¹ came out at 0.3 to 1.9 times their measured conductivities.", "Its harmonic spectrum, by frozen waves, leaves it unsettled whether any mode is imaginary. The lowest came out at 6i cm⁻¹ at q = (0, 0, 1/5).", "The remaining notes are on the crystal's structure and ground state.", "Learned potentials relaxed some other structures of this formula and put them higher, and DFT didn't calculate them, so one may still be lower.", "The ground state's band edges weren't searched for again with spin–orbit coupling, so its gap with that may be too wide.", "In our tests on compounds of Rh, Ir, Pd, Pt or Au with oxygen or a halogen, so narrow a gap in r²SCAN+rVV10 was typically 45 to 65% narrower than HSE06's, which may itself be too wide."]}, "run_times": {"this_property": ["Drawing of randomly displaced supercells: 2 s on 4 vCPUs (Intel Xeon).", "r²SCAN+rVV10 single point, 70 runs: from 12 s (54 atoms, 4 k-points) to 57 s (90 atoms, 6 k-points) on 16 vCPUs (AMD EPYC), summing to 32 min.", "r²SCAN DFPT permittivity and Born charges with their ground state (18 atoms, 36 k-points, further k-points of its own for the field's response): 63 s on 16 vCPUs (AMD EPYC).", "phono3py, harmonic phonons, after a fit of force constants to given forces (18 atoms, 405 q-points): 29 s on 16 vCPUs (AMD EPYC).", "phono3py, phonon Boltzmann transport by relaxation times with three-phonon scattering, after a fit of force constants to given forces (18 atoms, 405 q-points): 65 s on 16 vCPUs (Intel Xeon).", "Together these used 9.2 vCPU-hours."]}}